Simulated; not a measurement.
{"formula": "LiCr2SbO6", "space_group": "R3", "property": "refractive index and optical absorption", "method": {"name": "r²SCAN+U by independent particles, moved to HSE06's gap, without excitons, local fields, phonons or spin–orbit coupling", "program": "dft", "known_error": "We have no test on magnets, and in our tests on 54 other crystals with direct gaps over 1.2 eV, it missed the refractive index measured below the gap by 3% on average."}, "notes": ["In a magnet one shift for all transitions is crude, and those within an ion's own shell, which colour many such crystals, are missing. If p, d or f levels of Sb form a band edge, spin–orbit coupling mixes them, which can brighten a weak or forbidden transition, though not one that parity forbids.", "The onsets share the error of HSE06's gap. In our tests on 44 magnetic insulators of 3d metals, HSE06 missed the measured gap, mostly an edge of absorption, by 0.7 eV on average, and was usually too wide.", "Coordinates of k are in the reciprocal axes of the conventional cell.", "The remaining notes are on the crystal's structure and ground state.", "In our tests on oxides, the gap in r²SCAN with a U missed measured ones by 0.5 eV on average, and was about as often too wide as too narrow.", "r²SCAN+U can choose the wrong magnetic order, or give one to a crystal that really has none."], "structure": {"cell": {"a": 5.08, "c": 13.8}, "sites": [["Li", "3a", 0, 0, 0], ["Cr", "3a", 0, 0, 0.2139], ["Cr", "3a", 0, 0, 0.716], ["Sb", "3a", 0, 0, 0.517], ["O", "9b", 0.0225, 0.3512, 0.788], ["O", "9b", 0.0504, 0.6892, 0.2827]], "relaxed_in": "r²SCAN+U (U = 1 eV on Cr)", "starting_structure": "a calculated one from the Alexandria database"}, "values": {"refractive_index_at_long_wavelengths": 2.05, "electronic_permittivity": 4.2, "refractive_index_at_589_nm": 2.1, "birefringence_at_long_wavelengths": 0.004, "birefringence_at_589_nm": 0.001, "abbe_number": 29, "onset_of_direct_absorption_at_1_per_μm_eV": 4.27, "onset_above_band_gap_eV": 0.13, "onset_of_direct_absorption_at_10_per_μm_eV": 4.52, "direct_absorption_at_589_nm_per_μm": 0, "efficiency_of_an_ideal_solar_cell_0.5_μm_thick_by_direct_absorption_percent": 0.0}, "ground_state": {"method": "r²SCAN+U", "program": "dft", "energy_above_hull_meV_per_atom": 66, "magnetic_order": "ferromagnetic"}, "notes_on_the_results": {"notes": ["Every transition is moved up by 1.46 eV, which makes the least direct gap 4.14 eV, as in HSE06. That is also its band gap.", "The transition across r²SCAN+U's least direct gap, at the zone-boundary point k = (0, 0.5, 1), is weak: its Kane energy 2|p|²/m is 0.03 eV, as a mean over polarisations (0.05 across c and 0.00 along c). The first transition at that point whose mean Kane energy is 1 eV or more lies 2.87 eV higher.", "The polarisations' onsets lie close together: their spread, from where one reaches 1 per μm to where all do, is 0.01 eV.", "Up to 11 eV, the mean ε₂, smoothed by 0.1 eV, has peaks of 2.0 at 5.4 eV and 6.1 at 7.5 eV."]}, "run_times": {"this_property": ["HSE06 single point with band energies (10 atoms, 4×4×4 k-mesh, bands at 2 k-points, spin-polarised): 40 s on 16 vCPUs (Intel Xeon).", "r²SCAN+U single point with independent-particle optics (10 atoms, 8×8×8 k-mesh, 80 bands, k·p interpolation between the k-points, spin-polarised): 47 s on 16 vCPUs (Intel Xeon).", "r²SCAN+U single point with independent-particle optics (10 atoms, 8×8×8 k-mesh, 1 k-point for the optics, 25 empty bands, spin-polarised): 42 s on 16 vCPUs (Intel Xeon).", "Together these used 34 vCPU-minutes."]}}